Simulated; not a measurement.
{"formula": "CsPtUO6", "space_group": "Imma", "property": "optical response and colour of a metal", "method": {"name": "r²SCAN", "program": "dft", "known_error": "In our tests on 21 metals, its reflectance near 633 nm missed the measured one by 4 percentage points in the median, but by 19 to 28 in copper, TiN and AuAl₂, and in an earlier test by 38 in VN."}, "notes": ["The spectrum is that of independent particles, without local fields or spin–orbit coupling. The free electrons' damping isn't calculated, but taken as 0.1 eV. The transitions between bands are smeared by 0.1 eV, and their lifetimes, which would smooth peaks and dips, are left out.", "A reflectance is a flat surface's at normal incidence, and the colour is that of its mirror reflection in daylight. They and ε are means over polarisations. The film is free-standing and has that mean ε, and the sunlight is AM1.5G. The sphere is far smaller than the wavelength, and a value for a range is a mean over photon energy.", "The lowest plasmon is taken as the first energy at which ε₁ rises through zero with an ε₂ under 2, or under 5 if that zero is sharp. The strongest peak of energy loss can lie far higher."], "structure": {"cell": {"a": 7.184, "b": 7.875, "c": 10.68}, "sites": [["Cs", "4e", 0, 0.25, 0.6193], ["Pt", "4c", 0.25, 0.25, 0.25], ["U", "4a", 0, 0, 0], ["O", "4e", 0, 0.25, 0.3154], ["O", "4e", 0, 0.25, 0.9252], ["O", "16j", 0.1992, 0.071, 0.1254]], "relaxed_in": "r²SCAN", "starting_structure": "a calculated one from the Alexandria database"}, "values": {"unscreened_plasma_energy_of_free_electrons_eV": 1.5, "least_unscreened_plasma_energy_over_polarisations_eV": 1.01, "polarisation_of_plasmon_and_onset": "along a", "lowest_plasmon_eV": 0.95, "interband_onset_eV": null, "width_of_clear_window_above_plasmon_eV": 0.0, "reflectance_percent": {"450 nm": 26, "550 nm": 21, "633 nm": 18, "650 nm": 17}, "permittivity_at_633_nm": {"ε1": 6.0, "ε2": 0.55}, "interband_ε2": {"0.5 eV": 6.0, "0.75 eV": 2.2, "1 eV": 1.4, "1.25 eV": 2.2, "1.5 eV": 0.55, "2 eV": 0.6, "3 eV": 5.2, "5 eV": 4.5}, "colour_CIELAB": {"L*": 52, "a*": 0, "b*": -9, "C*": 9}, "sunlight_absorbed_by_an_opaque_piece_percent": 80, "daylight_through_a_10_nm_film_percent": 80, "width_of_hyperbolic_range_eV": 0.2, "absorption_of_a_small_sphere_in_water_um2_per_um3": {"400 to 700 nm": 5.4, "700 to 1350 nm": 4.6}, "mean_interband_ε2_from_800_to_2500_nm": 2.1}, "ground_state": {"method": "r²SCAN", "program": "dft", "energy_above_hull_meV_per_atom": 46, "magnetic_order": "none"}, "notes_on_the_results": {"notes": ["The free electrons' plasma energy is 1.50 eV (2.1 along a, 1.0 along b and 1.1 along c). The plasmon is given for light polarised along a, where the crystal conducts best. With the transitions between bands, the lowest plasmon lies at 0.95 eV, where that polarisation's ε₁ rises through zero and ε₂, with the free electrons' part, is 2.4. With such a loss a zero counts only if its width is under a fifth of its energy, and this one's width is 0.16 eV, which depends on the assumed damping. By axis, the lowest plasmons are: 0.95 eV along a, 7.15 eV (a zero at 0.45 eV is too damped) along b and 7.51 eV (a zero at 0.52 eV is too damped) along c.", "Up to 8 eV, the mean ε₂ of the transitions between bands has local peaks of 3.1 at 1.2 eV, 5.2 at 3.0 eV and 5.8 at 5.6 eV. For light polarised along a, the ε₂ of the transitions between bands is already over 1 at 0.3 eV, the lowest energy that is looked at, so no onset is given. But it falls under 1 higher up. Counting only energies below 5 eV, it stays there longest from 1.39 eV, and that stretch ends at 2.21 eV. It is over 1 at the plasmon, so no clear window, in which it would stay under 1, opens there.", "At 633 nm, depending on the polarisation, it reflects 16% along a, 19% along b and 18% along c, a contrast of 3 points.", "Between 0.5 and 5 eV, a small sphere of it in water absorbs with its most prominent peak at 1.28 eV, where its cross-section for each volume is 12 μm² per μm³ and ε is −1.6 + 3.3i for the polarisation that absorbs most. By 5 eV that cross-section has risen further, to 34. The sphere's plasmon needs ε₁ near −3.5 and a small ε₂.", "From 0.64 eV to 0.84 eV the crystal is hyperbolic: ε₁ is negative for one polarisation and positive for another, and in both larger in size than ε₂. The loss matters least at 0.76 eV, where ε is −5.6 + 3.8i along a, 3.0 + 2.1i along b and 2.7 + 2.0i along c. Its lower end is set by the positive ε₁, and just beyond it ε is 2.5 + 2.6i along b. Its upper end is set by the negative ε₁, and just beyond it ε is −2.9 + 3.1i along a.", "Correlation, which makes the electrons of a narrow f band heavier, is left out, so the real plasma energies are probably lower. r²SCAN misplaces the f levels of uranium, so the transitions from or to them are unreliable.", "The remaining notes are on the crystal's structure and ground state.", "Spin–orbit coupling takes the ground state's density of states at the Fermi level from 0.37 to 0.29 per eV per atom."]}, "run_times": {"this_property": ["r²SCAN single point with independent-particle optics (18 atoms, 192 k-points, 96-point k-mesh for the optics, 202 bands, k·p interpolation between the k-points): 69 s on 16 vCPUs (Intel Xeon)."]}}